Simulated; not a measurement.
{"property": "core-level binding energies and their shifts (XPS)", "surface": "TiN(111), with a full layer of NH in the places of the next N", "species": "What this step leaves on the surface.", "step": "First ligand exchange, on TiN(111), with a full layer of NH in the places of the next N: HfCl₄ binds at N–H and loses Cl as HCl", "equation": "N–H* + HfCl₄ → N–HfCl₃* + HCl", "notation": "A star marks what is bound to the surface.", "molecules": ["HfCl₄, hafnium tetrachloride", "HCl, hydrogen chloride"], "structure_from": "r²SCAN+rVV10 in our DFT code relaxed it, after a search with a learned potential. In that functional the step's energy is -1.20 eV, where a negative one is downhill. That doesn't show that the step occurs, and the product may have lower forms.", "series": ["Core levels after a step on several surfaces: HfCl₄ binds at X–H and loses Cl as HCl, changing the surface", "Core levels after a step on TiN(111), with a full layer of NH in the places of the next N: MCl₄ binds at N–H and loses Cl as HCl, changing the central atom M", "Core levels after a step on TiN(111), with a full layer of NH in the places of the next N: HfL₄ binds at N–H and loses L as HL, changing the ligand L"], "slab": "The slab was cut from the bulk crystal, with 7 atomic layers, of which 4 are Ti. The lowest 3 are held at the bulk's places. A held layer of O covers its back. Here its cell has 48 Ti, 48 N, 12 O, 11 H, Hf and 3 Cl in all, on 0.93 nm², which makes 1.08 of the added species per nm². The full, ordered layer is an idealised ending.", "definition": "A binding energy is the energy that takes one electron out of that atom's core shell, with the other electrons relaxed and the nuclei held, as in the main line of an X-ray photoelectron spectrum (XPS). It counts from the Fermi level. For a shift from a gas, the clean face's work function is added. A shift is this line less the other, so that a positive one is a higher binding energy. Its initial-state part is the change in the depth of the shell's Kohn–Sham level without a hole, and its final-state part is the rest, which is negative where the hole is better screened. Satellites, multiplets and vibrations are left out.", "method": "Plane-wave PAW DFT in VASP 6.6.1, in r²SCAN, RPBE and PBEsol, all on that one structure, with a cutoff of 450 eV, real-space projectors, Gaussian smearing of 0.15 eV, a shifted 3×3 mesh, and the Coulomb kernel cut off across the vacuum. The PAW files are Ti_sv, N_GW, O, H, Hf_sv_GW and Cl_GW. Each energy is the difference of two self-consistent total energies, with and without the hole (ΔSCF). The hole is spherical and has no spin, and the rest of the core is frozen. The runs have no spin. The electron goes to the Fermi level. Our own classical correction, for a charge and its mirror image with the calculated dipole, takes out the repulsion of the hole's periodic images. Charges are Bader's, from critic2, and count the hole's own. They're only a rough guide to a shift, since a hole makes its atom's basin swell, and the border between two atoms of one element moves easily. So a species' gain of Bader electrons overstates what the hole draws from the slab, most of all where its atom is bonded to the surface. A bond here is a distance within about 0.4 Å of the sum of two covalent radii.", "scale": "The calculation gives only differences, so each functional is made to match one measured line of each element, which no shift depends on: Hf 4f7/2 at 14.2 eV from the Fermi level in hafnium (as given by the X-Ray Data Booklet); Cl 2p3/2 at 207.39 eV in HCl gas (as given by Beach, 1985); N 1s at 405.52 eV in NH3 gas (as given by Jana and Herbert, 2023); Ti 2p3/2 at 453.8 eV from the Fermi level in titanium (as given by the X-Ray Data Booklet).", "known_errors": "Our lab check was on faces of metals, clean and with atoms or small molecules. r²SCAN missed 19 measured shifts of the substrate's own top atoms by 0.07 eV on average, or 20% of their mean size (RPBE by 0.06 eV and PBEsol by 0.06 eV), and by 0.1 at most, and had the right sign in 15 of the 15 of 0.2 eV or more. It missed 34 binding energies by 0.20 eV on average, or 0.05% (RPBE by 0.26 eV and PBEsol by 0.27 eV), and by 0.7 at most. In a change of those from one species or surface to another it missed by 0.29 eV, or 23% of the changes' mean size. That met our own marks. It had no case like this one, with such a species on this sort of substrate, so these values' errors may be larger. A transition metal's own line in a compound is less sure: r²SCAN missed 6 measured shifts of Ti, Cr, Fe and Co between gases by 0.45 eV on average, or 18% (HSE06 by 0.30 eV). The scale of Hf and Ti is set in a metallic crystal, and carries over to other materials less well. On such scales r²SCAN's binding energies of gases were off from measurements by -0.1 to +0.1 eV for Sn, -1.2 to -0.3 eV for Ti, -1.1 to -0.3 eV for Cr, +0.3 to +0.4 eV for Fe and +0.2 to +0.9 eV for Co (at most 0.3%), and no other element was tested. A distance between such a line and another element's has that error too, and shifts between like compounds should be surer. On the molecules by which we chose the PAW files, r²SCAN's shifts differed on average from those of all-electron PySCF, whose whole core relaxes, by 0.04 eV for Hf (2%; 3 molecules; 0.25 eV in the final-state part alone), 0.09 eV for Cl (3%; 7 molecules; 0.03 eV in the final-state part alone), 0.04 eV for N (1%; 8 molecules; 0.02 eV in the final-state part alone) and 0.09 eV for Ti (3%; 3 molecules; 0.10 eV in the final-state part alone). In tests on Al, Cu or Ru, a line moved by 0.02 eV on average and 0.07 at most with the holes twice as far apart, at the same coverage (6 holes, in PBEsol); by 0.01 eV on average and 0.02 at most with a finer k-mesh (6 holes, in PBEsol); by 0.04 eV on average and 0.14 at most with a cutoff of 600 eV and exact projectors (6 holes, in r²SCAN). At the top of a tall species the holes' distance moved one by 0.11 eV. No thicker slab of a metal was tested. No shift of a surface species from a free molecule was checked against measurements, and such a one also has the error of the face's vacuum level. The lines are for this coverage, and include the field of the species in the other cells. In three PBEsol tests outside metals, a quarter of the coverage moved a line by 0.14 to 0.37 eV, or 14 to 27% of the species' change to the vacuum level. A line also depends on its structure: bonds 0.02 Å shorter moved one molecule's Hf 4f by 0.22 eV.", "substrate": {"about": "Its own lines are of a hole in a supercell of 128 atoms of the bulk crystal, at the slab's calculated lattice. The scales' crystals have lattices of their own, so even a pure metal's line can differ a little from the one that sets its scale.", "binding_energy_eV": {"Ti 2p3/2": {"r²SCAN": 454.73, "RPBE": 454.75, "PBEsol": 454.76}, "N 1s": {"r²SCAN": 397.22, "RPBE": 397.22, "PBEsol": 397.43}}, "clean_face's_work_function_eV": {"r²SCAN": 2.43, "RPBE": 2.39, "PBEsol": 2.54}, "work_function_with_the_species_in_r²SCAN_eV": 5.22}, "lines": [{"line": "Hf 4f7/2", "atom": "Hf1", "which_is": "Hf in Cl3Hf, bonded to 3 Cl, and to 3 N of the surface", "atoms_like_it_with_itself": 1, "bond_lengths_ang": {"Cl": [2.41, 2.41, 2.47], "surface N": [2.11, 2.29, 2.29]}, "height_over_the_clean_face's_outermost_heavy_atom_ang": 1.5, "binding_energy_eV": {"r²SCAN": 16.22, "RPBE": 15.95, "PBEsol": 15.82}, "shifts": [{"from": "free HfCl4's Hf bonded to 4 Cl", "eV": {"r²SCAN": -5.62, "RPBE": -5.58, "PBEsol": -5.53}, "initial-state_part_in_r²SCAN_eV": -3.22, "final-state_part_in_r²SCAN_eV": -2.4}], "in_r²SCAN": {"bader_charge_without_and_with_the_hole_e": [2.41, 2.32], "species'_gain_of_bader_electrons_with_the_hole": 0.89, "correction_for_the_hole's_images_already_included_eV": -0.01}}, {"line": "Cl 2p3/2", "atom": "Cl2", "which_is": "Cl in Cl3Hf, bonded to Hf", "atoms_like_it_with_itself": 3, "bond_lengths_ang": {"Hf": [2.41]}, "hydrogen_bonds": ["accepted from N, 2.24 Å from the H"], "height_over_the_clean_face's_outermost_heavy_atom_ang": 2.9, "binding_energy_eV": {"r²SCAN": 198.58, "RPBE": 198.53, "PBEsol": 198.55}, "shifts": [{"from": "free HfCl4's Cl bonded to Hf", "eV": {"r²SCAN": -5.12, "RPBE": -5.11, "PBEsol": -5.05}, "initial-state_part_in_r²SCAN_eV": -3.37, "final-state_part_in_r²SCAN_eV": -1.75}], "in_r²SCAN": {"bader_charge_without_and_with_the_hole_e": [-0.66, 0.03], "species'_gain_of_bader_electrons_with_the_hole": 0.44, "range_of_the_like_atoms'_initial-state_shifts_from_this_one_eV": [-0.28, 0.0], "correction_for_the_hole's_images_already_included_eV": -0.15}}, {"line": "N 1s", "atom": "N3", "which_is": "surface N bonded to H and 3 Ti, and to Hf of the species", "atoms_like_it_with_itself": 2, "bond_lengths_ang": {"H": [1.02], "Ti": [2.08, 2.1, 2.17], "species Hf": [2.29]}, "height_over_the_clean_face's_outermost_heavy_atom_ang": 0.1, "binding_energy_eV": {"r²SCAN": 397.05, "RPBE": 397.0, "PBEsol": 397.16}, "shifts": [{"from": "the substrate's own line", "eV": {"r²SCAN": -0.17, "RPBE": -0.22, "PBEsol": -0.27}, "initial-state_part_in_r²SCAN_eV": -0.72, "final-state_part_in_r²SCAN_eV": 0.55}], "in_r²SCAN": {"bader_charge_without_and_with_the_hole_e": [-1.6, -1.39], "correction_for_the_hole's_images_already_included_eV": -0.01}}, {"line": "N 1s", "atom": "N4", "which_is": "surface N bonded to 3 Ti, and to Hf of the species", "atoms_like_it_with_itself": 1, "bond_lengths_ang": {"Ti": [1.98, 2.02, 2.03], "species Hf": [2.11]}, "height_over_the_clean_face's_outermost_heavy_atom_ang": 0.0, "binding_energy_eV": {"r²SCAN": 395.99, "RPBE": 395.98, "PBEsol": 396.2}, "shifts": [{"from": "the substrate's own line", "eV": {"r²SCAN": -1.23, "RPBE": -1.23, "PBEsol": -1.23}, "initial-state_part_in_r²SCAN_eV": -1.26, "final-state_part_in_r²SCAN_eV": 0.03}], "in_r²SCAN": {"bader_charge_without_and_with_the_hole_e": [-1.55, -1.35], "correction_for_the_hole's_images_already_included_eV": 0.0}}], "agreement_of_the_functionals": {"shifts_whose_sign_they_agree_on": 4, "shifts_whose_sign_they_disagree_on": 0, "their_mean_span": "0.07 eV, or 2% of the shifts' mean size"}, "clean_face's_top_atoms'_binding_energies_in_r²SCAN_eV": ["N bonded to H and 3 Ti, 0.0 Å deep: 396.56", "N bonded to 6 Ti, 2.3 Å deep: 397.12"], "structure": {"about": "In Å, with z along the outward normal. The atoms with lines are numbered, and the rest of the species and the slab's nearest atoms follow.", "cell_ang": [[10.347, 0.0, 0.0], [-5.174, 8.961, 0.0], [0.0, 0.0, 23.0]], "atoms": ["Hf1 0.00 0.00 0.00", "Cl2 2.03 0.10 1.31", "N3 0.73 1.62 -1.45", "N4 0.72 -1.24 -1.54", "Cl -1.09 -1.71 1.31", "Cl -1.07 1.84 1.27", "H 0.97 2.20 -0.64", "Ti 1.58 -2.73 -2.54", "Ti -0.98 -1.32 -2.65", "Ti 1.64 0.18 -2.65", "Ti -0.99 1.71 -2.65", "Ti 1.62 3.18 -2.66", "H 3.25 0.20 -0.57", "H -1.80 -2.72 -0.57", "N -1.77 0.18 -1.45", "H -1.77 3.07 -0.55", "H -2.38 0.27 -0.64", "N -0.12 0.21 -3.86", "N -0.11 -2.79 -3.86", "N 2.47 -1.30 -3.86", "N 2.47 1.69 -3.87", "N 3.36 0.21 -1.59", "N -0.12 3.19 -3.86", "N -1.86 -2.81 -1.59", "N -1.84 3.19 -1.56", "N 3.33 3.17 -1.55", "N 0.74 -4.27 -1.55", "N 3.33 -2.77 -1.55", "N 0.74 4.66 -1.55", "H 3.34 3.18 -0.54"]}, "run_times": ["the ground state of a slab in VASP, in PBEsol and then RPBE and then r²SCAN (123 atoms): 2,464 s on 16 vCPUs (AMD EPYC).", "a core hole of a slab in VASP, in PBEsol and then RPBE and then r²SCAN, 4 runs (123 atoms): 2,391 to 4,842 s each on 16 vCPUs (AMD EPYC, Intel Xeon)."]}